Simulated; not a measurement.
{"formula": "YRuB", "space_group": "P-6m2", "property": "plasma frequency and Fermi velocity", "method": {"name": "r²SCAN", "program": "The DFT code and BoltzTraP2 26.3.1", "known_error": "In our tests on 28 metals, its plasma frequencies missed the measured ones by 13% in the median and were mostly too high, most of all in the magnets Fe and FeSn, at 1.7 and 2.6 times the measured."}, "notes": ["BoltzTraP2 interpolated the bands from 780 irreducible k-points. The sums over the Fermi surface are at 300 K, without spin–orbit coupling. The plasma frequency is Drude's, unscreened. All electrons are taken to have one mean free path λ, which isn't calculated. Correlations that make electrons heavier are left out."], "values": {"plasma_frequency_eV": 3.8, "rms_fermi_velocity_1e5_m_per_s": 4.73, "resistivity_times_mean_free_path_1e-16_ohm_m2": 17.9, "lowest_plasma_frequency_eV": 3.38, "highest_plasma_frequency_eV": 4.0, "resistivity_times_mean_free_path_along_best_axis_1e-16_ohm_m2": 16.6, "resistivity_times_mean_free_path_along_worst_axis_1e-16_ohm_m2": 18.7}, "structure": {"cell": {"a": 3.633, "c": 4.256}, "sites": [["Y", "1a", 0, 0, 0], ["Ru", "1d", "1/3", "2/3", 0.5], ["B", "1f", "2/3", "1/3", 0.5]], "relaxed_in": "r²SCAN", "starting_structure": "a calculated one from the Alexandria database"}, "ground_state": {"method": "r²SCAN", "program": "dft", "energy_above_hull_meV_per_atom": 65, "magnetic_order": "none"}, "notes_on_the_results": {"notes": ["The plasma frequency is 4.00 eV in the ab plane and 3.38 along c, with a root mean square of 3.80. On their own k-mesh, these sums have 0.40 states per eV and atom at the Fermi level.", "The resistivity times λ is 18.7 × 10⁻¹⁶ Ω m² in the ab plane and 16.6 along c, with a harmonic mean of 17.9."]}, "run_times": {"this_property": ["r²SCAN single point with band energies, 5 runs (3 atoms, 1,089 k-points): from 9 s (bands at 780 k-points) to 18 s (bands at 320 k-points) on 4 vCPUs (Intel Xeon), summing to 69 s.", "BoltzTraP2, band interpolation and Boltzmann transport, 3 runs (3 atoms, 3 bands): from 12 s (780 irreducible k-points) to 14 s (126 irreducible k-points) on 4 vCPUs (AMD EPYC), summing to 39 s.", "Together these used 7.2 vCPU-minutes."]}}